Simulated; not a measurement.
{"reaction": "Ta(NtBu)(OH)3 → Ta(NtBu)(OH)2 + OH", "what": "Loss of OH from (tert-butylimido)trihydroxotantalum as a radical, in the gas", "ligands": {"NtBu": "tert-butylimido", "OH": "hydroxo"}, "about": "Each species is calculated as one uncharged molecule in vacuum, in its lowest form found, whatever its form in a real solid, liquid or vapour. Molecules are chosen to fill series, and some have never been made.", "series": ["Loss of OH from M(NtBu)(OH)3 as a radical, in the gas", "Loss of X from Ta(NtBu)X3 as a radical, in the gas", "Loss of OH from Ta(OH)3Z (Z doubly bound) as a radical, in the gas"], "method": {"program": "The DFT code, in Gaussian basis sets, with all electrons and scalar relativity (X2C).", "structures": "Shapes, conformers and spins were searched with the learned potential OrbMol-v2. The lowest few of each spin were then relaxed in PBE0-D3(BJ), which also gave the harmonic vibrations. That used x2c-TZVPPall on C and H, and the energies' basis on other atoms.", "energies": "Single points on those structures, each with a search for lower electronic states, in x2c-TZVPPall (quadruple zeta from K on) with added diffuse functions, and with no counterpoise correction. Open shells are unrestricted, and so is a singlet where that lowers it. Each species has the spin that is lowest in ωB97M-V, which is the main method. ωB97M(2) is a double hybrid. Its second-order term can fail badly for a partly filled d shell, above all in the first row.", "CCSD(T)": "On restricted Hartree–Fock orbitals, in x2c-TZVPPall, plus MP2's change on going to x2c-QZVPPall with added diffuse functions. Hf to Hg instead have cc-pwCVTZ-PP and cc-pwCVQZ-PP, with core potentials. The valence is correlated, with any shells just under it, and the rest is frozen. It isn't extrapolated to a complete basis.", "thermal_terms": "An ideal gas at 1 bar, of rigid rotors with PBE0-D3(BJ)'s unscaled harmonic vibrations. The entropy of modes under about 100 cm⁻¹ is damped by Grimme's formula. Only one conformer counts, so entropies and free energies of floppy molecules are rough. All the methods share these terms, and the spin–orbit shift.", "charges_and_bond_orders": "Intrinsic charges and spin populations come from the DFT code's own form of intrinsic atomic orbitals, and bond orders are Wiberg–Mayer indices in similar orbitals.", "spin_orbit_coupling": "Its shift is that of self-consistent two-component PBE0, in a triple-zeta basis with spin–orbit core potentials on heavy atoms. A light degenerate radical has its first-order lowering instead, and a free F, Cl or Br atom has its hydride's shift plus that lowering (an atom's from the DFT code's built-in PBE atom)."}, "check_against_measurements": "This reaction counts as unchecked, as the check had too few cases like it. On 30 measured transition metals' bond enthalpies (nearly all to F, Cl or methyl, and none of them to Zr or Hf), ωB97M-V is off by a mean of 18 kJ/mol (4.8%), and passes the marks that were set beforehand.", "check_of_the_search": "Of 139 random reactions that were searched again, with 2.5 times the effort and other random starts, 0 of 263 species and 2 of 32 saddles came out over 4 kJ/mol lower. The largest fall in a barrier was 41 kJ/mol (13%). The reaction enthalpies moved by a mean of 0.1 kJ/mol (0.04%). That leaves out 1 whose repeat hadn't ended.", "products_less_reactants": {"enthalpy_at_298_K_kJ_per_mol": {"ωB97M-V": 519.8, "PBE0-D3(BJ)": 511.3, "r²SCAN-D4": 516.3, "ωB97M(2)": 523.1, "CCSD(T)": 522.6}, "agreement": "The 5 values agree on its sign. They span 12 kJ/mol, or 2% of ωB97M-V's.", "its_parts_kJ_per_mol": {"ωB97M-V electronic energy": 530.5, "spin–orbit shift": -1.3, "PBE0-D3(BJ) zero-point energy": -14.8, "heating to 298 K": 5.5}, "PBE0-D3(BJ)_entropy_at_298_K_J_per_mol_K": 191, "ωB97M-V_Gibbs_energy_at_1_bar_kJ_per_mol": {"298 K": 463, "500 K": 425, "700 K": 388}, "D3(BJ)_dispersion's_part_of_PBE0's_value_kJ_per_mol": 5.8}, "the_broken_bond_in_PBE0-D3(BJ)": {"ligand": "OH", "distances_Å": {"Ta–O": 1.909}, "bond_order": 0.93, "relaxed_force_constant_N_per_m": 381, "ligand's_intrinsic_charge_e": -0.4, "ligand's_Bader_charge_e": -0.63, "electronic_energy_to_part_the_unrelaxed_fragments_kJ_per_mol": 543, "their_relaxation_afterwards_kJ_per_mol": {"the rest": -20, "the ligand": -1}}, "ceilings_on_the_rate": {"method": "A rough ceiling, as no path was searched: the equilibrium constant, times the rate at which the two products would rejoin if every collision of hard spheres 5 Å across did so, and at most kT/h. A barrier to rejoining, a change of spin or the need to line up makes the real rate lower, perhaps by powers of ten. It's the forward rate alone, in the high-pressure limit, so a small molecule at a reactor's pressure can be far slower, and a surface far faster. The rates aren't checked against measurements, and an error of 10 kJ/mol changes one 8-fold at 300 °C. The methods share their entropies, whose error can be tenfold too, and isn't in the spread.", "200 °C": {"log10_of_the_rate_per_s": {"ωB97M-V": -37.5, "PBE0-D3(BJ)": -36.5, "r²SCAN-D4": -37.1, "ωB97M(2)": -37.8, "CCSD(T)": -37.8}, "spread_across_methods_in_powers_of_ten": 1.3, "in_ωB97M-V": {"set_by": "the products' parting", "ΔH_kJ_per_mol": 519, "log10_of_the_prefactor_of_exp(−ΔH/RT)_per_s": 19.8}}, "300 °C": {"log10_of_the_rate_per_s": {"ωB97M-V": -27.5, "PBE0-D3(BJ)": -26.8, "r²SCAN-D4": -27.2, "ωB97M(2)": -27.8, "CCSD(T)": -27.8}, "spread_across_methods_in_powers_of_ten": 1.1, "in_ωB97M-V": {"set_by": "the products' parting", "ΔH_kJ_per_mol": 519, "log10_of_the_prefactor_of_exp(−ΔH/RT)_per_s": 19.7}}, "400 °C": {"log10_of_the_rate_per_s": {"ωB97M-V": -20.6, "PBE0-D3(BJ)": -19.9, "r²SCAN-D4": -20.3, "ωB97M(2)": -20.8, "CCSD(T)": -20.8}, "spread_across_methods_in_powers_of_ten": 0.9, "in_ωB97M-V": {"set_by": "the products' parting", "ΔH_kJ_per_mol": 518, "log10_of_the_prefactor_of_exp(−ΔH/RT)_per_s": 19.6}}}, "species": [{"species": "Ta(NtBu)(OH)3", "name": "(tert-butylimido)trihydroxotantalum", "formula": "C4H12NO3Ta", "spin": "singlet", "starts_relaxed": {"by the learned potential": 40, "by DFT, until clearly higher": 2}, "in_PBE0-D3(BJ)": {"bonds_to_the_centre": [{"ligand": "NtBu", "count": 1, "distances_Å": {"Ta–N": 1.76}, "bond_order": 2.04, "relaxed_force_constant_N_per_m": 787, "ligand's_intrinsic_charge_e": -0.46}, {"ligand": "OH", "count": 3, "distances_Å": {"Ta–O": 1.909}, "bond_order": 0.93, "relaxed_force_constant_N_per_m": 381, "ligand's_intrinsic_charge_e": -0.4}], "angles_degrees": {"N–Ta–O": [109], "O–Ta–O": [110]}, "centre's_charge_e": {"intrinsic": 1.65, "Bader": 2.77}, "dipole_moment_D": 2.48, "highest_filled_level_eV": -7.17, "orbital_gap_eV": 6.6, "zero_point_energy_kJ_per_mol": 436.6, "entropy_at_298_K_J_per_mol_K": 465, "strongest_harmonic_infrared_bands_[cm⁻¹,km/mol]": [[492, 280], [589, 202], [701, 220], [1361, 337], [3960, 397]], "atoms_Å": "Ta 0.000 0.000 0.000; C 3.133 2.395 -0.404; C 2.812 1.060 -1.073; C 3.894 0.036 -0.732; C 2.733 1.245 -2.588; N 1.551 0.584 -0.593; H 3.181 2.275 0.679; H 4.093 2.783 -0.752; H 2.360 3.131 -0.635; H 3.666 -0.924 -1.198; H 3.950 -0.109 0.348; H 4.871 0.370 -1.088; H 1.954 1.967 -2.841; H 2.494 0.297 -3.073; H 3.683 1.607 -2.986; O 0.260 -1.641 0.940; H 1.071 -2.119 1.099; O -1.175 -0.288 -1.477; H -1.010 -0.156 -2.408; O -0.758 1.298 1.177; H -0.408 2.145 1.443"}}, {"species": "Ta(NtBu)(OH)2", "name": "(tert-butylimido)dihydroxotantalum", "formula": "C4H11NO2Ta", "spin": "doublet", "⟨S²⟩_in_ωB97M-V": 0.754, "starts_relaxed": {"by the learned potential": 32, "by DFT, until clearly higher": 2}, "in_PBE0-D3(BJ)": {"bonds_to_the_centre": [{"ligand": "NtBu", "count": 1, "distances_Å": {"Ta–N": 1.762}, "bond_order": 2.05, "relaxed_force_constant_N_per_m": 762, "ligand's_intrinsic_charge_e": -0.45}, {"ligand": "OH", "count": 2, "distances_Å": {"Ta–O": 1.907}, "bond_order": 0.95, "relaxed_force_constant_N_per_m": 373, "ligand's_intrinsic_charge_e": -0.41}], "angles_degrees": {"N–Ta–O": [117, 118], "O–Ta–O": [125]}, "centre's_charge_e": {"intrinsic": 1.26, "Bader": 2.2}, "centre's_intrinsic_spin_population": 1.1, "dipole_moment_D": 0.63, "highest_filled_level_eV": -5.65, "orbital_gap_eV": 3.7, "zero_point_energy_kJ_per_mol": 399.3, "entropy_at_298_K_J_per_mol_K": 473, "strongest_harmonic_infrared_bands_[cm⁻¹,km/mol]": [[429, 162], [457, 203], [698, 217], [1351, 296], [3965, 311]], "atoms_Å": "Ta 0.000 0.000 0.000; C 3.210 -0.218 -2.309; C 2.286 0.963 -2.010; C 3.084 2.093 -1.359; C 1.647 1.460 -3.305; N 1.251 0.535 -1.120; H 3.655 -0.593 -1.386; H 4.013 0.081 -2.985; H 2.647 -1.029 -2.773; H 3.883 2.438 -2.020; H 2.429 2.937 -1.137; H 3.531 1.750 -0.425; H 0.972 2.293 -3.100; H 1.071 0.661 -3.775; H 2.412 1.797 -4.008; O -0.820 -1.689 -0.333; H -0.731 -2.384 -0.981; O -0.293 1.057 1.559; H 0.078 1.855 1.930"}}, {"species": "OH", "name": "hydroxyl radical", "formula": "HO", "smiles": "[OH]", "spin": "doublet", "⟨S²⟩_in_ωB97M-V": 0.753}], "run_times": ["search over shapes, conformers and spins, with the learned potential OrbMol-v2, 3 runs (2 to 21 atoms): 14 to 185 s each on 4 vCPUs (AMD EPYC, Intel Xeon).", "PBE0-D3(BJ) relaxations and vibrations, in the DFT code, 2 runs (19 to 21 atoms): 632 to 962 s each on 8 vCPUs (AMD EPYC).", "single points in four functionals, with PBE0's charges and bond orders, in the DFT code, 2 runs (19 to 21 atoms): 270 to 357 s each on 8 vCPUs (AMD EPYC).", "PBE0-D3(BJ) relaxations and vibrations, in the DFT code (2 atoms): 5 s on 4 vCPUs (AMD EPYC).", "single points in four functionals, with PBE0's charges and bond orders, in the DFT code (2 atoms): 8 s on 4 vCPUs (AMD EPYC).", "PBE0 single points without and with spin–orbit coupling, in the DFT code, 2 runs (19 to 21 atoms): 24 to 114 s each on 8 vCPUs (AMD EPYC).", "CCSD(T) in a triple-zeta basis, and MP2 in a quadruple-zeta one, in the DFT code (21 atoms): 1,183 s on 32 vCPUs (Intel Xeon).", "CCSD(T) in a triple-zeta basis, and MP2 in a quadruple-zeta one, in the DFT code (19 atoms): 62 s on one H200.", "PBE0 single points without and with spin–orbit coupling, in the DFT code (2 atoms): 4 s on 4 vCPUs (AMD EPYC).", "CCSD(T) in a triple-zeta basis, and MP2 in a quadruple-zeta one, in the DFT code (2 atoms): 3 s on 4 vCPUs (AMD EPYC).", "PBE0-D3(BJ) single points of the two unrelaxed fragments, in the DFT code (19 atoms): 35 s on 8 vCPUs (Intel Xeon)."]}